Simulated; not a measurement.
{"material": "A free film of polar orthorhombic (Pca2₁) Hf0.5Zr0.5O2 with (011) faces, 8 layers of cations thick, at its crystal's own lattice, with 3 × (O added as a peroxide) on each face of the cell", "series": ["A free film of polar orthorhombic (Pca2₁) Hf0.5Zr0.5O2 with (011) faces, 8 layers of cations thick, at its crystal's own lattice, with both faces ended alike. What changes is the ending.", "A free film of a compound in the phase polar orthorhombic (Pca2₁) with (011) faces, 8 layers of cations thick, at its crystal's own lattice, with 3 × (O added as a peroxide) on each face of the cell. What changes is the compound.", "A free film of Hf0.5Zr0.5O2 with faces that come from the fluorite cube's {110}, 8 layers of cations thick, at its crystal's own lattice, with 3 × (O added as a peroxide) on each face of the cell. What changes is the phase and its face.", "A free film of polar orthorhombic (Pca2₁) Hf0.5Zr0.5O2 with (011) faces, 8 layers of cations thick, at its crystal's own lattice, with n × (O added as a peroxide) on each face of the cell. What changes is the number n."], "method": "Plane-wave PAW DFT in VASP 6.6.1, with static nuclei and a 600 eV cutoff, on a neutral periodic film of Zr8Hf8O38 with 14 Å of vacuum and a dipole correction. It was cut from the crystal's r²SCAN+rVV10 structure (indexed on a cell of 5.248, 5.039 and 5.061 Å at 90.0°, 90.2° and 90.0°), with a face of 5.248 × 7.142 Å at 89.9°. Hf and Zr fill alternate planes, which cross the film. Energies are on a 2×1 k-mesh that is shifted off Γ. Levels are on a 2×2 one with Γ, which can miss a band's edge, and so are HSE06's energies, as differences from r²SCAN+rVV10's. One-shot HSE06 is HSE06's energy and levels on r²SCAN+rVV10's orbitals, without self-consistency. There is no vibrational energy, substrate or electrode. The learned potential PET-MAD, with an electrostatic term of ours, relaxed 1504 arrangements of a face on 2 cuts of the crystal, with the inside held, and then 64 whole films. It also relaxed 3 starts made from the forms that like films take at another thickness or strain, in a smaller cell or in a like compound, or from its own with Hf and Zr exchanged. With steps from PET-MAD, r²SCAN+rVV10 relaxed 6 structures, and this is the lowest that keeps the phase. The others ended +0.01, +0.02, +0.02, +0.06 and +0.06 eV from it. No larger cell was searched, and no other phase unless this film or a like one fell into it. Every atom was free, with no symmetry. The other functionals' values are single points on that structure and on its crystal's. By our own marks, a film keeps its phase if at most a twentieth of its middle layers' bonds break, as few are new, and as vectors they lie within 0.35 Å of the crystal's on average. A bond that moves by over 1.2 Å counts as broken.", "known_errors": ["We have no measured energy for this sort of ending.", "The crystals' ionisation energies in HSE06, one-shot or self-consistent, against 9 from photoemission on oxides and GaN: 7% off on average (our mark is 10%), and 3 are too large in size; the changes between them are 71% off (mark 50%), and 24 of 27 go the right way. This missed our marks.", "A search with twice the effort, from another seed, found a lower form, by over 0.02 J/m², in 3 of 34 films with an ending or moved ions that keep their phase. The largest gain was 0.09 J/m², or 8% of their mean surface energy.", "The records give the forms so found, but a film with no such start may have missed as much.", "In PBEsol, Quantum ESPRESSO's energies for each area differ from VASP's by 1.1% on average, in 82 of our bare films.", "On average over the 306 of our bare Hf0.5Zr0.5O2 films that had both, one-shot HSE06 differs from self-consistent HSE06 by 0.2% in the energy for each area, +0.05 eV (+0.6%) in the ionisation energy and +0.13 eV (+2.4%) in the gap."], "doubts": ["Some of these results are doubtful; see the notes after them."], "thickness_at_the_crystal's_density_nm": 1.43, "r²SCAN+rVV10_phase": "Of the 81 bonds that its middle has as cut, it has broken 1, and it has made 1 new. As vectors they lie 0.23 Å from the crystal's. The coordination there is 6.4. So it keeps its phase.", "energies": {"about": "The film's energy over that of its crystal and the gases, for the area of its two faces, so it's their mean. The cell takes up 3 O2, as free molecules at 0 K.", "excess_energy_J_per_m2": {"r²SCAN+rVV10": 2.499, "r²SCAN": 2.375, "PBEsol": 2.06, "LDA": 1.903, "one-shot HSE06": 2.398, "spread_as_percent_of_the_main_value": 24}, "the_compound's_usual_phase": "monoclinic (P2₁/c)", "the_film's_energy_over_that_phase's_crystal_and_the_gases_meV_per_cation": {"r²SCAN+rVV10": 769.5, "r²SCAN": 749.0, "PBEsol": 657.6, "LDA": 599.8, "one-shot HSE06": 767.2}, "its_own_crystal's_part_of_that_meV_per_cation": {"r²SCAN+rVV10": 38.7, "r²SCAN": 54.6, "PBEsol": 55.2, "LDA": 43.3, "one-shot HSE06": 66.1}, "coverage": "8.00 × (O added as a peroxide) per nm²", "energy_of_the_change_from_the_bare_film_eV": {"for": "each (O added as a peroxide)", "r²SCAN+rVV10": 0.362, "r²SCAN": 0.466, "PBEsol": 0.318, "LDA": 0.019, "one-shot HSE06": 0.594, "methods_agree_on_the_sign": "too close to tell"}}, "r²SCAN+rVV10_stress": {"about": "The film's stress beyond its crystal's, as the mean of its two faces. It's positive where a face would shrink, and x is along the cell's first axis.", "excess_stress_N_per_m": {"xx": -2.36, "yy": -1.63, "xy": -1.2}}, "r²SCAN+rVV10_polarisation": {"the_crystal's_bound_charge_by_formal_charges": "0.91 e on each face of the cell (39 μC/cm²), positive on the bottom", "cations'_mean_shift_against_the_anions_along_x_y_and_the_normal_A": {"in_the_crystal": [0.016, 0.204, -0.203], "in_the_film's_middle": [0.021, 0.184, -0.051]}, "about_that_shift": "The film's is the crystal's, plus the mean change in each middle cation's offset from the centre of the 8 anions that are its nearest in the unstrained crystal.", "that_shift_in_the_middle_along_the_crystal's_as_percent_of_it": 58}, "levels_eV": {"the_top's_vacuum_over_the_bottom's": {"r²SCAN+rVV10": 1.17, "r²SCAN": 1.17, "PBEsol": 1.06, "LDA": 1.06}, "about_the_edges": "Against the vacuum beside each face. The film's own edges are its last filled and first empty levels, wherever in the film they lie. The crystal's edges are those of the bulk, placed by the mean potential at the middle layers' cations, so they leave out surface states and confinement.", "the_film's_own_edges": {"r²SCAN+rVV10": {"top": {"ionisation_energy": 7.81, "electron_affinity": 4.91}, "bottom": {"ionisation_energy": 6.64, "electron_affinity": 3.75}, "gap": 2.9}, "one-shot HSE06": {"top": {"ionisation_energy": 8.67, "electron_affinity": 4.34}, "bottom": {"ionisation_energy": 7.5, "electron_affinity": 3.17}, "gap": 4.33}}, "the_crystal's_edges": {"r²SCAN+rVV10": {"top": {"ionisation_energy": 8.95, "electron_affinity": 4.37}, "bottom": {"ionisation_energy": 7.78, "electron_affinity": 3.2}, "gap": 4.58}, "one-shot HSE06": {"top": {"ionisation_energy": 9.7, "electron_affinity": 3.9}, "bottom": {"ionisation_energy": 8.53, "electron_affinity": 2.74}, "gap": 5.79}}, "change_in_the_crystal's_ionisation_energy_from_the_bare_film_as_the_faces'_mean": {"r²SCAN+rVV10": 2.11, "one-shot HSE06": 2.11, "methods_agree_on_the_sign": "yes"}}, "r²SCAN+rVV10_structure": {"about": "Coordinations are Hoppe's effective ones, with their weighted bond lengths. An anion's charge is Bader's, with its hydrogens'. A face's anions are those down to 1.2 Å under its outer layer of cations.", "space_group_within_0.05_A": "P1", "its_cut_leaves_two_like_faces": false, "the_crystal": {"coordination": 6.8, "bond_A": 2.139, "bader_charge_e": 2.67, "anions": ["4 O on 3 cations at 2.11 Å, -1.33 e", "4 O on 4 cations at 2.18 Å, -1.34 e"]}, "layers_of_cations_from_the_top": {"coordination": [7.3, 6.7, 6.4, 6.3, 6.5, 6.2, 7.0, 6.6], "bond_A": [2.155, 2.128, 2.125, 2.119, 2.127, 2.116, 2.143, 2.11], "bader_charge_e": [2.61, 2.67, 2.67, 2.67, 2.67, 2.66, 2.67, 2.6]}, "spacings_between_them_A": [1.645, 1.943, 1.742, 1.866, 1.706, 1.945, 1.565], "their_changes_from_the_crystal's_percent": [-7.4, 8.3, -2.0, 4.0, -4.0, 8.4, -11.9], "each_face's_anions_and_any_foreign_ones_inside": {"top": ["1 O on 3 cations at 2.08 Å, -1.27 e", "2 O of a peroxide on 1 cation at 2.02 Å, -0.53 e", "1 O of a peroxide on 2 cations at 2.27 Å, -0.57 e", "3 O of a peroxide on 3 cations at 2.25 Å, -0.77 e"], "bottom": ["1 O on 3 cations at 2.07 Å, -1.30 e", "2 O of a peroxide on 1 cation at 2.02 Å, -0.52 e", "2 O of a peroxide on 2 cations at 2.25 Å, -0.69 e", "2 O of a peroxide on 3 cations at 2.22 Å, -0.78 e"]}, "cell_A": [[5.248, 0.0, 0.0], [0.018, 7.142, 0.0], [0.0, 0.0, 29.2]], "fractional_positions": {"O": "0.2211 0.0622 0.7604; 0.7313 0.8307 0.7567; 0.6411 0.4491 0.7543; 0.7044 0.9789 0.7222; 0.2188 0.9357 0.7206; 0.2155 0.4916 0.7153; 0.7037 0.4341 0.7052; 0.1193 0.2198 0.6640; 0.7130 0.7122 0.6557; 0.6082 0.1497 0.6550; 0.2108 0.7525 0.6525; 0.3319 0.4651 0.6076; 0.8278 0.4240 0.5948; 0.7994 0.9597 0.5912; 0.3053 0.9910 0.5867; 0.1449 0.7147 0.5459; 0.6379 0.6656 0.5319; 0.2204 0.2505 0.5317; 0.7217 0.2056 0.5267; 0.3418 0.9665 0.4812; 0.8588 0.9052 0.4721; 0.2818 0.5054 0.4694; 0.7800 0.4657 0.4649; 0.1476 0.2277 0.4240; 0.6377 0.1554 0.4104; 0.2365 0.7470 0.4050; 0.7305 0.7107 0.4019; 0.8721 0.3899 0.3535; 0.3454 0.4709 0.3503; 0.2771 0.0130 0.3471; 0.7874 0.9728 0.3431; 0.7314 0.6334 0.2958; 0.2156 0.7357 0.2904; 0.2968 0.2054 0.2820; 0.7978 0.2461 0.2812; 0.7185 0.7994 0.2660; 0.2982 0.3492 0.2461; 0.8137 0.1310 0.2396", "Hf": "0.4885 0.6951 0.7153; 0.0200 0.4987 0.6551; 0.5237 0.2251 0.5905; 0.0290 0.9892 0.5348; 0.5338 0.7306 0.4662; 0.0285 0.4992 0.4120; 0.5550 0.2267 0.3428; 0.0126 0.9786 0.2864", "Zr": "0.4117 0.2253 0.7152; 0.9372 0.9743 0.6627; 0.4794 0.7375 0.5943; 0.9692 0.4787 0.5307; 0.4731 0.2414 0.4714; 0.9862 0.9839 0.4088; 0.4863 0.7592 0.3448; 0.0749 0.4698 0.2940"}}, "notes_on_the_results": {"doubts": ["A triplet of the film was tried, and didn't converge.", "By formal charges, the crystal's polarisation and any moved ions leave over 11 μC/cm² on each face. So its energy and stress include those of the field and the changed polarisation throughout it, and aren't its faces' own.", "The bare film that its change counts from is only metastable, 0.35 J/m² over one that has left the phase, in r²SCAN+rVV10."]}, "run_times": ["a crystal's r²SCAN+rVV10 relaxation in VASP, with steps from PET-MAD, 5 runs (12 to 24 atoms): 246 to 776 s each on 16 vCPUs (AMD EPYC, Intel Xeon).", "a search of the faces with the learned potential PET-MAD, 6 runs (48 to 54 atoms): 370 to 866 s each on 16 vCPUs (AMD EPYC, Intel Xeon).", "a film's r²SCAN+rVV10 relaxation in VASP, with steps from PET-MAD, 12 runs (48 to 54 atoms): 423 to 2,193 s each on 16 vCPUs (AMD EPYC, Intel Xeon).", "relaxations with the learned potential PET-MAD, 4 runs (48 to 54 atoms): 28 to 83 s each on 8 vCPUs (AMD EPYC, Intel Xeon).", "a film's single points in VASP, in r²SCAN+rVV10, r²SCAN, PBEsol and the LDA, with Bader's charges by critic2, 2 runs (48 to 54 atoms): 595 to 904 s each on 16 vCPUs (AMD EPYC, Intel Xeon).", "a film's single point in VASP, as a triplet, with no result: 5,328 s on 16 vCPUs (AMD EPYC).", "a film's one-shot HSE06 single point in VASP, after one in r²SCAN+rVV10, 2 runs (48 to 54 atoms): 780 to 1,085 s each on 16 vCPUs (AMD EPYC).", "a crystal's single points in VASP, in r²SCAN+rVV10, r²SCAN, PBEsol and the LDA, with Bader's charges by critic2 (12 atoms): 135 s on 8 vCPUs (AMD EPYC).", "a crystal's one-shot HSE06 single point in VASP, after one in r²SCAN+rVV10, 3 runs (12 atoms): 174 to 210 s each on 8 vCPUs (AMD EPYC).", "a crystal's single points in VASP, in r²SCAN+rVV10, r²SCAN, PBEsol and the LDA, with Bader's charges by critic2, 2 runs (12 atoms): 169 to 322 s each on 16 vCPUs (AMD EPYC).", "a film's HSE06 single point in VASP, after one in r²SCAN+rVV10 (48 atoms): 4,811 s on 32 vCPUs (AMD EPYC).", "a crystal's HSE06 single point in VASP, after one in r²SCAN+rVV10 (12 atoms): 1,441 s on 32 vCPUs (AMD EPYC).", "a molecule's r²SCAN+rVV10 relaxation in VASP, with steps from PET-MAD, and its single points in the other functionals (2 atoms): 832 s on 16 vCPUs (AMD EPYC)."]}